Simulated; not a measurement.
{"formula": "BaTe", "space_group": "Fm-3m", "property": "the band gap in LAK, TASK, mTASK or HLE17, semilocal stand-ins for a hybrid", "method": {"name": "a meta-GGA made for gaps, starting from the crystal as relaxed in r²SCAN+rVV10", "program": "VASP 6.6.1", "settings": {"functional": "mTASK"}, "run_in": "mTASK", "in_general": "Each meta-GGA is self-consistent on the ground state's structure and magnetic order, without spin–orbit coupling. In our tests against measured gaps, mean errors for s–p semiconductors and wide-gap insulators were: TASK +0.1 and −0.5 eV, mTASK +0.4 and +0.5, LAK −0.2 and −2.4, HLE17 −0.3 and −1.7, and r²SCAN −0.6 and −2.5. All were low for oxides with empty d shells, and TASK averaged −0.7 in oxides and fluorides. VASP gives the levels, and our own scripts find the band edges. Any check in GPAW calls Libxc through a wrapper of our own for LAK and HLE17, and makes some of its PAW files afresh."}, "values": {"band_gap_in_mTASK_in_eV": 3.42, "excess_of_the_least_direct_gap_over_the_band_gap_in_mTASK_in_eV": 0.34}, "structure": {"cell": {"a": 7.016}, "sites": [["Ba", "4a", 0, 0, 0], ["Te", "4b", 0.5, 0.5, 0.5]], "relaxed_in": "r²SCAN+rVV10", "starting_structure": "a measured one from the Crystallography Open Database"}, "notes_on_the_results": {"notes": ["Band gap in mTASK, by VASP, on the structure that r²SCAN+rVV10 gave: 3.42 eV, indirect, from Γ to X. The least direct gap is 3.76 eV, at X.", "Band gap in r²SCAN+rVV10 itself, by our DFT code in the ground state: 1.91 eV, indirect, from Γ to X."]}, "run_times": {"this_calculation": ["VASP, mTASK ground state and band-edge search (2 atoms, 5×5×5 k-mesh): 44 s on 16 vCPUs (Intel Xeon)."]}}